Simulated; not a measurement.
{"material": "amorphous SiO₂/largely crystalline HfO₂ with an oxide layer of 75% Gd and 25% Sr", "family": "dipole layers between amorphous silica and largely crystalline hafnia", "design": {"dopant": "Sr", "codopant": "Gd", "share": 75}, "added_cations_1e14_per_cm2": {"Gd": 5.44, "Sr": 1.81}, "method": "Learned potentials made this structure. NEP89 quenched the two films, and PET-MAD relaxed them, and then, with every mass set to 25 u, melted the middle of the stack at 5000 K, held it at 3200 K for 4.5 ps, cooled it to 1400 K in 9 ps and then to 100 K, and relaxed it. r²SCAN in VASP at 420 eV (PAW, Γ point, dipole correction) then relaxed it for up to 12 steps, towards 0.12 eV/Å. Atoms tagged 0 stayed where the potentials put them, and those tagged 2 moved as one body. A threshold shift is the vacuum step of a blank, which is the same stack with a layer of HfO₂, less this stack's. The learned potential is poor for open 4f shells, so it melted Y in place of Gd, and only the DFT relaxation tells the two apart. There Gd is trivalent, with its 4f electrons held in the core, so their levels are left out of the gap. Our DFT code has no PAW file of Eu, Gd or Yb with 4f in the core, so VASP calculated these cells. The undoped ones are our DFT code's.", "check_against_measurements": "This method missed its check: for six elements, differences between mean shifts were 0.32 V off, where 0.25 was allowed and predicting no change gives 0.44. That supports a large change's direction, and not its size. The other quantities are unchecked. Measured with Gd alone, in other stacks: about −0.35 V from a cap of unknown dose, though +0.11 V without the gate's silicon overlayer (Caraveo-Frescas et al., Applied Physics Letters, 2012). Measured with Sr alone, in other stacks: the most negative of five caps of unknown dose (Kirsch et al., Applied Physics Letters, 2008), whose shifts were 0.25 to 0.6 V in size (Sivasubramani et al., VLSI Symposium 2007).", "limits": "There is no silicon channel, gate metal or fixed charge, and the layer was put at the interface by hand. The potentials have no explicit long-range electrostatics. PET-MAD's energies favour large dipoles more than r²SCAN's do, so it probably exaggerates differences between layers. The slab's free faces can set its gap. The melt's height is fixed by an assumed volume for each oxide, which the added thickness mostly repeats.", "note": "This is one small glass. Its step scatters from glass to glass by 0.6 to 1.2 V, depending on the layer, so only the mean of many is a prediction. A state's shares are of its weight inside VASP's PAW spheres, and another division would give other shares.", "zero_of_the_shifts": "The blank only adds HfO₂ to HfO₂, which should shift nothing, yet its vacuum step lies 0.26 ± 0.05 V from that of the stack with no layer, for an unknown cause. So the zero of these shifts is unsure by about that much, and those from the blank were mostly more negative than the measured ones.", "threshold_shift_of_all_cells_V": {"mean": -0.618, "standard_error": 0.074, "cells": 128, "mean_from_the_stack_with_no_layer": -0.353}, "r2SCAN": {"vacuum_step_hafnia_less_silica_eV": -1.843, "slab_gap_eV": 3.506, "highest_filled_state_shares": {"O": 0.98, "Si": 0.01, "Hf": 0.0, "Gd": 0.0, "Sr": 0.01}, "lowest_empty_state_shares": {"O": 0.15, "Si": 0.0, "Hf": 0.85, "Gd": 0.0, "Sr": 0.0}, "threshold_shift_V": 0.293, "largest_force_left_eV_per_angstrom": 0.408, "dopants": {"Gd": {"effective_coordination_number": 5.57, "oxygen_bond_angstrom": 2.302, "share_of_its_oxygens_on_Si": 0.48, "share_of_its_oxygens_on_Hf": 0.63}, "Sr": {"effective_coordination_number": 3.72, "oxygen_bond_angstrom": 2.466, "share_of_its_oxygens_on_Si": 0.67, "share_of_its_oxygens_on_Hf": 0.33}}, "Si_O_Si_bridges": 41, "oxygens_on_one_Si": 14, "O_O_bonds": 0}, "structure_from_the_learned_potentials": {"cell_angstrom": [10.5, 10.5, 29.0], "elements": "O O Si O O O O O O O Si O O O Si Si O O Si Si O O Si Si O O Si O Si Si O Si Si Si Si Si O Si Si O Si O Si O O O O O Si O O O O O O Si O O O O O O O Si O O Si O O O O O Hf O O Hf O O O O O Hf Hf Hf O Hf O O O O Hf O O O Hf O O Hf Hf O O O O O O O Hf O O O Hf Hf Hf O O O O O O O O Hf O O O Hf Hf Hf O Hf O Hf O O Hf O O O O Hf Hf Hf O O O O Gd O Gd Gd Gd O Sr Sr O O O O O O O Gd Gd", "tags": "0101110100101101000010010111110001110000000001010000111101111101111110002112122122111122222122111122112112122111211221212211211212222112112212211111111111111111111", "positions_angstrom": [[8.918, 8.432, 8.181], [0.904, 1.007, 11.23], [9.775, 1.052, 6.947], [7.978, 10.081, 9.876], [8.169, 7.495, 10.426], [5.709, 0.206, 10.83], [4.837, 8.443, 7.779], [6.6, 6.445, 12.253], [6.283, 1.078, 8.395], [0.777, 1.049, 6.36], [8.046, 8.82, 14.292], [5.702, 6.305, 5.351], [10.37, 8.997, 10.354], [4.61, 6.553, 9.727], [7.134, 6.383, 6.223], [2.373, 8.122, 15.418], [3.78, 4.45, 5.096], [2.109, 9.531, 5.235], [1.842, 8.138, 6.077], [5.511, 2.351, 7.749], [7.755, 10.15, 15.185], [2.535, 3.349, 7.05], [4.111, 5.93, 5.746], [8.461, 3.402, 10.206], [6.579, 3.515, 7.526], [1.862, 7.706, 13.94], [0.294, 1.651, 9.831], [2.842, 5.753, 11.679], [8.072, 7.248, 12.005], [8.944, 8.773, 9.744], [4.159, 5.885, 7.37], [8.142, 3.76, 7.249], [2.794, 3.078, 8.619], [2.068, 1.602, 12.278], [2.572, 4.717, 12.969], [6.512, 4.749, 12.092], [8.94, 2.442, 6.648], [2.239, 0.499, 5.933], [9.228, 8.556, 6.59], [8.087, 7.658, 5.821], [5.133, 6.892, 8.214], [8.111, 5.044, 6.224], [3.501, 2.99, 5.785], [4.367, 2.756, 8.818], [4.866, 2.257, 6.275], [1.689, 0.948, 13.695], [2.849, 6.98, 5.428], [5.118, 4.516, 11.215], [3.508, 9.333, 8.108], [3.264, 0.193, 7.214], [6.653, 6.576, 7.765], [2.259, 8.384, 7.646], [9.266, 6.502, 12.757], [9.957, 2.859, 10.505], [3.399, 0.827, 11.751], [4.257, 10.115, 11.099], [0.204, 7.961, 6.133], [2.83, 4.456, 9.518], [7.47, 2.135, 10.354], [7.941, 8.766, 12.666], [4.176, 8.853, 12.096], [6.728, 7.878, 14.686], [8.663, 4.085, 8.76], [6.887, 0.716, 9.862], [3.489, 9.7, 9.689], [7.848, 4.497, 11.191], [3.871, 5.271, 10.463], [1.687, 2.085, 9.136], [2.423, 3.198, 12.331], [9.102, 10.183, 6.338], [2.8, 1.732, 5.002], [9.939, 0.973, 8.567], [10.314, 8.009, 23.571], [5.068, 10.42, 20.29], [8.808, 2.774, 19.696], [6.814, 2.761, 23.573], [10.346, 7.86, 18.011], [1.567, 4.054, 23.945], [3.314, 1.286, 22.184], [5.162, 7.838, 20.078], [10.312, 9.26, 21.987], [3.314, 2.759, 23.571], [5.0, 0.938, 18.475], [10.245, 9.055, 19.817], [8.571, 7.857, 19.845], [8.65, 6.564, 17.941], [8.564, 1.615, 23.998], [3.314, 6.536, 22.186], [6.815, 6.536, 22.185], [8.562, 9.304, 23.945], [8.564, 5.423, 22.472], [8.506, 10.399, 20.337], [10.315, 6.538, 22.182], [1.563, 1.613, 23.996], [1.665, 1.1, 18.679], [10.345, 5.285, 18.3], [6.813, 10.259, 18.276], [10.285, 4.14, 19.909], [3.314, 8.01, 23.572], [5.064, 1.613, 23.997], [3.555, 2.27, 18.87], [1.879, 6.734, 16.27], [10.313, 1.287, 22.185], [1.271, 1.439, 16.782], [4.924, 0.561, 16.521], [5.064, 6.863, 23.997], [3.234, 4.874, 15.84], [6.813, 9.259, 21.989], [10.313, 4.011, 21.991], [6.471, 2.326, 18.782], [6.858, 8.907, 19.86], [8.327, 1.182, 18.574], [6.815, 8.008, 23.572], [1.482, 7.928, 20.011], [4.019, 8.32, 15.363], [5.06, 4.054, 23.946], [8.56, 4.056, 23.947], [3.475, 3.018, 15.704], [6.814, 1.286, 22.185], [5.04, 4.77, 20.117], [8.566, 6.863, 23.998], [5.064, 0.173, 22.472], [6.827, 7.726, 17.881], [1.578, 5.289, 20.318], [3.314, 4.01, 21.987], [3.1, 3.954, 19.805], [7.018, 3.954, 19.858], [1.563, 0.174, 22.47], [7.151, 5.081, 18.246], [5.064, 5.424, 22.473], [5.063, 9.304, 23.946], [8.562, 0.175, 22.472], [6.814, 4.008, 21.989], [3.328, 7.582, 18.331], [3.352, 8.899, 19.884], [1.562, 9.304, 23.943], [3.216, 10.279, 18.402], [8.571, 5.208, 20.414], [3.314, 9.258, 21.988], [10.314, 2.76, 23.573], [1.51, 6.644, 18.404], [1.563, 5.424, 22.473], [1.563, 6.863, 23.997], [2.923, 4.97, 18.073], [1.275, 2.784, 19.721], [8.816, 5.998, 16.093], [6.052, 9.195, 16.311], [1.425, 4.866, 14.097], [10.388, 6.445, 14.553], [5.124, 6.294, 18.332], [10.11, 0.014, 16.047], [3.866, 5.24, 13.87], [7.047, 4.128, 15.755], [1.421, 8.996, 11.956], [10.212, 0.071, 18.39], [1.688, 9.478, 15.944], [8.77, 1.661, 16.78], [6.591, 4.081, 13.505], [5.013, 5.514, 16.304], [1.503, 10.42, 20.364], [9.591, 8.551, 14.775], [4.828, 7.302, 13.497], [2.941, 0.963, 15.519]]}, "structure_after_r2SCAN": {"cell_angstrom": [10.5, 10.5, 29.0], "elements": "O O Si O O O O O O O Si O O O Si Si O O Si Si O O Si Si O O Si O Si Si O Si Si Si Si Si O Si Si O Si O Si O O O O O Si O O O O O O Si O O O O O O O Si O O Si O O O O O Hf O O Hf O O O O O Hf Hf Hf O Hf O O O O Hf O O O Hf O O Hf Hf O O O O O O O Hf O O O Hf Hf Hf O O O O O O O O Hf O O O Hf Hf Hf O Hf O Hf O O Hf O O O O Hf Hf Hf O O O O Gd O Gd Gd Gd O Sr Sr O O O O O O O Gd Gd", "tags": "0101110100101101000010010111110001110000000001010000111101111101111110002112122122111122222122111122112112122111211221212211211212222112112212211111111111111111111", "positions_angstrom": [[8.918, 8.432, 8.181], [0.845, 0.971, 11.177], [9.775, 1.052, 6.947], [8.007, 10.146, 9.847], [7.796, 7.589, 10.388], [5.702, 0.121, 10.819], [4.837, 8.443, 7.779], [6.308, 6.428, 12.215], [6.283, 1.078, 8.395], [0.777, 1.049, 6.36], [7.585, 8.742, 14.356], [5.702, 6.305, 5.351], [10.175, 8.765, 10.529], [4.576, 6.549, 9.727], [7.134, 6.383, 6.223], [1.919, 8.065, 15.45], [3.78, 4.45, 5.096], [2.109, 9.531, 5.235], [1.842, 8.138, 6.077], [5.511, 2.351, 7.749], [7.29, 10.058, 15.279], [2.535, 3.349, 7.05], [4.111, 5.93, 5.746], [8.398, 3.424, 10.216], [6.579, 3.515, 7.526], [1.505, 7.626, 13.948], [0.251, 1.688, 9.816], [2.779, 5.787, 11.699], [7.722, 7.308, 11.962], [8.811, 8.731, 9.75], [4.159, 5.885, 7.37], [8.142, 3.76, 7.249], [2.794, 3.078, 8.619], [2.034, 1.595, 12.182], [2.344, 4.71, 12.94], [6.365, 4.729, 12.079], [8.94, 2.442, 6.648], [2.239, 0.499, 5.933], [9.228, 8.556, 6.59], [8.087, 7.658, 5.821], [5.133, 6.892, 8.214], [8.111, 5.044, 6.224], [3.501, 2.99, 5.785], [4.367, 2.756, 8.818], [4.866, 2.257, 6.275], [1.736, 0.853, 13.565], [2.849, 6.98, 5.428], [4.986, 4.446, 11.206], [3.508, 9.333, 8.108], [3.264, 0.193, 7.214], [6.653, 6.576, 7.765], [2.259, 8.384, 7.646], [8.918, 6.555, 12.705], [9.896, 2.87, 10.534], [3.407, 0.994, 11.567], [4.197, 10.158, 11.086], [0.204, 7.961, 6.133], [2.781, 4.468, 9.506], [7.412, 2.15, 10.373], [7.495, 8.762, 12.729], [3.98, 8.956, 12.154], [6.275, 7.798, 14.738], [8.663, 4.085, 8.76], [6.859, 0.722, 9.87], [3.467, 9.686, 9.682], [7.707, 4.512, 11.169], [3.8, 5.284, 10.457], [1.651, 2.131, 9.145], [2.217, 3.218, 12.268], [9.102, 10.183, 6.338], [2.8, 1.732, 5.002], [9.939, 0.973, 8.567], [9.696, 7.931, 23.669], [4.436, 10.373, 20.427], [8.213, 2.792, 19.75], [6.195, 2.683, 23.672], [9.749, 7.915, 18.022], [0.948, 3.976, 24.044], [2.696, 1.208, 22.282], [4.562, 7.825, 20.155], [9.694, 9.182, 22.086], [2.696, 2.682, 23.67], [4.414, 0.91, 18.647], [9.638, 9.0, 19.937], [7.991, 7.82, 19.916], [8.078, 6.551, 17.94], [7.946, 1.537, 24.096], [2.696, 6.458, 22.284], [6.197, 6.458, 22.284], [7.944, 9.226, 24.044], [7.946, 5.345, 22.571], [7.878, 10.343, 20.472], [9.696, 6.46, 22.28], [0.944, 1.535, 24.094], [1.087, 1.08, 18.821], [9.743, 5.341, 18.447], [6.195, 10.216, 18.44], [9.676, 4.158, 20.024], [2.696, 7.932, 23.671], [4.445, 1.536, 24.095], [2.963, 2.235, 19.034], [1.362, 6.695, 16.315], [9.695, 1.209, 22.283], [0.676, 1.301, 16.928], [4.43, 0.612, 16.685], [4.446, 6.786, 24.096], [2.692, 4.876, 15.849], [6.195, 9.181, 22.087], [9.695, 3.933, 22.089], [5.867, 2.288, 18.95], [6.274, 8.849, 19.977], [7.706, 1.144, 18.738], [6.197, 7.93, 23.671], [0.864, 7.894, 20.065], [3.561, 8.247, 15.456], [4.441, 3.976, 24.044], [7.942, 3.978, 24.046], [2.824, 3.026, 15.893], [6.196, 1.208, 22.284], [4.436, 4.75, 20.22], [7.948, 6.785, 24.096], [4.446, 0.095, 22.571], [6.292, 7.711, 17.944], [0.974, 5.259, 20.438], [2.695, 3.932, 22.086], [2.483, 3.952, 19.877], [6.425, 3.949, 19.95], [0.944, 0.096, 22.568], [6.616, 5.066, 18.342], [4.445, 5.346, 22.572], [4.445, 9.226, 24.044], [7.944, 0.097, 22.571], [6.195, 3.931, 22.088], [2.715, 7.595, 18.418], [2.75, 8.88, 19.981], [0.944, 9.226, 24.042], [2.638, 10.263, 18.5], [7.958, 5.167, 20.55], [2.696, 9.18, 22.087], [9.696, 2.682, 23.672], [0.92, 6.649, 18.45], [0.945, 5.346, 22.572], [0.944, 6.785, 24.096], [2.335, 4.98, 18.162], [0.655, 2.812, 19.737], [8.315, 5.89, 16.146], [5.526, 9.208, 16.361], [1.145, 4.854, 14.03], [9.955, 6.34, 14.538], [4.539, 6.265, 18.391], [9.554, -0.213, 16.307], [3.583, 5.12, 13.947], [6.524, 4.012, 15.847], [1.328, 9.01, 11.986], [9.619, 0.081, 18.624], [1.184, 9.398, 15.953], [8.143, 1.53, 16.948], [6.438, 4.108, 13.515], [4.48, 5.434, 16.377], [0.939, 10.375, 20.48], [9.103, 8.421, 14.863], [4.463, 7.242, 13.505], [2.437, 0.915, 15.674]]}, "run_times": ["melt and quench of 2 cells with the learned potential PET-MAD, 64 runs (163 atoms): 2,127 to 6,183 s each on 4 vCPUs (AMD EPYC, Intel Xeon).", "r²SCAN relaxation in VASP, 128 runs (163 atoms): 764 to 6,133 s each on 16 vCPUs (AMD EPYC, Intel Xeon).", "HSE06 single point in VASP, 4 runs (163 atoms): 1,410 to 1,821 s each on 16 vCPUs (AMD EPYC, Intel Xeon)."]}